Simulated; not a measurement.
{"material": "amorphous In₅₄Sn₂₅Zn₂₁ oxide", "nominal_atomic_percent": {"In": 21.43, "O": 60.32, "Sn": 9.92, "Zn": 8.33}, "how_its_cells_were_made": "The learned potential PET-MAD-S 1.6 cooled 6 melts of about 101 atoms (starting temperature 3300 to 4200 K) at 82 to 230 K/ps, with its pressure corrected to DFT's, to 45% of their starting temperature, and then to 300 K in a few ps. VASP, in r²SCAN+rVV10 without spin, then relaxed each glass's atoms and volume at 0 K. Springs kept the hot anions from pairing. So fast a quench leaves more disorder than a real glass has, and the composition may really crystallise or unmix.", "cells": 6, "density": {"method": "The volume that VASP's r²SCAN+rVV10 gave after the learned potential's quench.", "known_error": "It was 4% from the measured density (root mean square) in 45 oxide glasses and dense films.", "g_per_cm3": 6.68}, "thermal_conductivity": {"method": "Calculated by the harmonic theory of Allen and Feldman, in r²SCAN+rVV10 without spin, by our plane-wave PAW DFT code. That relaxed each cell's atoms again at its volume, to 0.003 eV/Å, and found its force constants by perturbation theory, at 500 eV and Γ. They were interpolated to 4×4×4 wavevectors, with the long-ranged forces of the Born charges. A mode's diffusivity sums its couplings to the others by the heat flux, and we gave that sum's delta function a Gaussian's standard deviation of 0.95 to 1.1 meV, which is four spacings of the lower half of the modes. The modes have Bose–Einstein statistics, and the structure is frozen at every temperature. Anharmonicity, the long free paths of sound waves, any electrons' heat and a film's interfaces are left out.", "known_error": "It usually reads low, and it failed its check on films. For about 55 bulk oxide glasses at room temperature, it gave a median 0.8 of the measured value, and 0.65 to 1.1 for eight in ten. About a quarter of those were measured as diffusivities, which we multiplied by our own heat capacities. For 19 oxide and nitride films the median was 0.8 too, but that range was 0.5 to 1.6, and it predicted the changes between one laboratory's films no better than assuming none. In–Zn and In–Ga–Zn oxides read 0.45 to 0.75, and no oxide of Hf or Zr could be checked. Other temperatures are nearly unchecked, and the cold values can be much lower still, as Si₃N₄'s was at 100 K.", "numerical_tests": "In tests on three to fourteen oxide cells each, other k-points, a higher cutoff or HSE06 moved the value at 300 K by under 2%. Twice the atoms moved Al₂O₃'s by 2%, and SiO₂'s by −1 ± 8%. VASP's force constants, with our own sum, agreed within 3% in two cells.", "cautions": ["Some of these results are doubtful; see the notes after them."], "at_300_k_w_per_m_k": 0.8, "its_standard_error_over_the_cells": 0.02, "by_cell_at_300_k_w_per_m_k": {"1": 0.743, "2": 0.845, "3": 0.836, "4": 0.771, "5": 0.814, "6": 0.789}, "thermal_diffusivity_at_300_k_mm2_per_s": 0.314, "by_temperature_w_per_m_k": {"100 K": 0.445, "150 K": 0.587, "200 K": 0.686, "250 K": 0.753, "300 K": 0.8, "400 K": 0.855, "500 K": 0.885, "600 K": 0.903}, "notes_on_the_results": {"cautions": ["In cell 6, some interpolated modes away from Γ are imaginary, and are left out."]}}, "minimum_thermal_conductivity": {"method": "Cahill and Pohl's formula, for comparison, with the speeds of sound from Voigt's averages of VASP's r²SCAN+rVV10 elastic constants. For those a learned potential proposed how the ions follow a strain.", "known_error": "For about 75 oxides and nitrides, the value at 300 K was a median 1.0 times the measured one, and 0.7 to 1.6 for eight in ten. Such cells' Young's moduli average about a fifth under the measured ones, so the speeds are probably a tenth low.", "longitudinal_and_transverse_speeds_km_per_s": [4.95, 2.5], "at_300_k_w_per_m_k": 0.91, "at_high_temperature_w_per_m_k": 1.0}, "thermodynamics": {"method": "Our harmonic sums over the same r²SCAN+rVV10 modes of our DFT code, at constant volume.", "known_error": "They weren't checked against measurements. They leave out anharmonicity, expansion, the glass transition and the configurational entropy.", "heat_capacity_j_per_g_k": {"100 K": 0.171, "150 K": 0.249, "200 K": 0.308, "250 K": 0.35, "300 K": 0.381, "400 K": 0.419, "500 K": 0.44, "600 K": 0.452}, "vibrational_entropy_at_300_k_j_per_k_and_mole_of_atoms": 22.0, "zero_point_energy_mev_per_atom": 61.8}, "vibrations": {"method": "Our sums over the same harmonic r²SCAN+rVV10 modes and Allen–Feldman diffusivities of our DFT code, with the cells pooled. A participation ratio is 1 where all atoms share a mode's energy equally.", "known_error": "They weren't checked against measurements. In four cells of various glasses, VASP's wavenumbers agreed within about 5 cm⁻¹ (root mean square). So small a cell describes the lowest band poorly, and overstates a localised mode's participation ratio.", "columns": ["per cent of the modes", "their mean diffusivity in mm²/s", "per cent of the conductivity at 300 K", "their mean participation ratio at Γ", "per cent of the infrared intensity at Γ, by the Born charges of every cell"], "by_wavenumber_per_cm": {"0 to 50": [2.0, 0.767, 6.2, 0.16, 0.3], "50 to 100": [9.3, 0.455, 17.0, 0.27, 1.4], "100 to 150": [12.2, 0.399, 19.1, 0.32, 2.3], "150 to 200": [9.9, 0.383, 14.5, 0.37, 4.5], "200 to 250": [8.9, 0.276, 9.0, 0.38, 6.0], "250 to 300": [7.0, 0.199, 4.9, 0.33, 8.7], "300 to 350": [6.2, 0.216, 4.5, 0.29, 10.8], "350 to 400": [6.4, 0.235, 4.7, 0.26, 15.5], "400 to 450": [7.0, 0.265, 5.4, 0.27, 16.0], "450 to 500": [6.8, 0.277, 5.0, 0.28, 12.1], "500 to 550": [6.4, 0.255, 4.0, 0.27, 8.2], "550 to 600": [6.0, 0.214, 2.9, 0.23, 5.3], "600 to 650": [5.5, 0.171, 1.9, 0.18, 4.0], "650 to 700": [3.7, 0.111, 0.8, 0.11, 3.0], "700 to 750": [1.9, 0.056, 0.2, 0.06, 1.4], "750 to 800": [0.5, 0.005, 0.0, 0.02, 0.4], "800 to 850": [0.1, 0.003, 0.0, 0.02, 0.1]}}, "dielectric_response": {"method": "Perturbation theory in r²SCAN+rVV10 by our DFT code, on a shifted 2×2×2 mesh, with the ions' part from the harmonic modes at Γ. One soft mode can dominate that part in a cell, so these are medians over every cell.", "known_error": "These weren't themselves checked against measurements. In 356 oxide cells both constants were a median 2% above those of a method in VASP, whose static constant erred by about 25% against measured oxides. That one was 1.6 to 1.8 times too high for five of nine films with much La or Zr, and only 0.4 to 0.6 of the four highest measured constants, those of Nb₂O₅, SrTa₂O₆, LaLuO₃ and a bismuth borate.", "electronic_dielectric_constant": 4.45, "static_dielectric_constant": 15.8, "mean_born_charges_e": {"In": 3.3, "O": -2.13, "Sn": 4.02, "Zn": 2.17}}, "notes_on_the_results": {"remarks": ["3 of the 6 melts showed Bragg peaks at first, and ended amorphous only when cooled again, faster."]}, "run_times": ["r²SCAN+rVV10 relaxation, perturbation theory with a field and Allen–Feldman sums in our DFT code, 6 runs (96 to 103 atoms): 628 to 775 s each on 16 vCPUs (AMD EPYC)."]}